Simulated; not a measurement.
{"formula": "YMg5Pt", "space_group": "Cmcm", "property": "electric field gradients and quadrupole couplings", "method": {"name": "r²SCAN", "program": "dft", "known_error": "These runs use's own PAW data, which differ from the ground state's."}, "notes": ["The gradients are for atoms at rest. Vzz is the tensor's principal value of largest size. A coupling is the size of eQVzz/h, for the isotope's tabulated quadrupole moment Q (Stone, IAEA, INDC(NDS)-0833, 2021). A site's number counts its element's sites in the structure's order.", "Spin–orbit coupling is left out, which can move the gradients at and beside Pt. In our tests it moved some heavy elements' by next to nothing, and Bi's in Bi₂Se₃ by over half.", "We haven't compared a gradient at Pt with measurement, so the known error doesn't cover it."], "caution": "Some of these results are doubtful; see the notes after them.", "structure": {"cell": {"a": 4.418, "b": 10.046, "c": 13.84}, "sites": [["Y", "4c", 0, 0.1125, 0.25], ["Mg", "4a", 0, 0, 0], ["Mg", "8f", 0, 0.2954, 0.5749], ["Mg", "8f", 0, 0.4024, 0.1415], ["Pt", "4c", 0, 0.8216, 0.25]], "relaxed_in": "r²SCAN", "starting_structure": "a guess, made by putting other elements into another crystal's structure, and relaxing or resizing it with learned potentials"}, "values": {"sites": {"Y": {"Vzz_1e21_V_per_m2": 8.28, "asymmetry": 0.58}, "Mg1": {"Vzz_1e21_V_per_m2": 0.51, "asymmetry": 0.84, "isotope": "25Mg", "quadrupole_coupling_size_MHz": 2.44, "highest_NQR_line_MHz": 0.664}, "Mg2": {"Vzz_1e21_V_per_m2": -1.24, "asymmetry": 0.1, "isotope": "25Mg", "quadrupole_coupling_size_MHz": 5.97, "highest_NQR_line_MHz": 1.79}, "Mg3": {"Vzz_1e21_V_per_m2": 1.0, "asymmetry": 0.92, "isotope": "25Mg", "quadrupole_coupling_size_MHz": 4.83, "highest_NQR_line_MHz": 1.29}, "Pt": {"Vzz_1e21_V_per_m2": 10.5, "asymmetry": 0.05, "Vzz_axis": "along b (towards a neighbouring Y)"}}}, "ground_state": {"method": "r²SCAN", "program": "dft", "energy_above_hull_meV_per_atom": 3, "magnetic_order": "none"}, "notes_on_the_results": {"notes": ["At Pt, a coarser mesh of k-points changes the gradient by 8%.", "By Löwdin's projections in the DFT code, Pt's d orbitals hold 9.33 electrons, and dxy + dx²−y² − (dxz + dyz)/2 − dz² is +0.06, with z along the axis of Vzz. These counts move charge from anions to cations, so they compare only between sites with like neighbours, and to about 0.03 electron. A positive imbalance makes Vzz more positive, but uneven p orbitals, which aren't counted, often outweigh it.", "The gradient at Pt is what is left of large parts that cancel.", "At Y, Mg1, Mg2 and Mg3, a coarser mesh of k-points may change the gradient by up to a quarter, or by 0.04 × 10²¹ V/m² where it is small.", "Where the asymmetry is near 1, Vzz's sign and axis say little."]}, "run_times": {"this_property": ["r²SCAN single point with electric field gradients (14 atoms, 768 k-points): 1.8 min on 4 vCPUs (Intel Xeon).", "r²SCAN single point with electric field gradients on a coarser k-mesh as a check (14 atoms, 288 k-points): 34 s on 4 vCPUs (Intel Xeon).", "r²SCAN single point (14 atoms, 288 k-points): 12 s on 16 vCPUs (AMD EPYC).", "Together these used 13 vCPU-minutes."]}}